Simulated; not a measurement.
{"material": "amorphous Fe₅₆B₂₆Cr₁₈", "nominal_atomic_percent": {"B": 26.0, "Cr": 18.0, "Fe": 56.0}, "how_its_cells_were_made": "The learned potential PET-OMat-S 1.0 cooled 4 melts of about 100 atoms (starting temperature 2300 to 2500 K) at 64 to 69 K/ps, with its pressure corrected to DFT's, to 45% of their starting temperature, and then to 300 K in a few ps. VASP, in r²SCAN at one k-point, with collinear spin from a ferromagnetic start, then relaxed each glass's atoms and volume at 0 K. So fast a quench leaves more disorder than a real glass has, and the composition may really crystallise or unmix.", "cell": "Number 4 of 4. One cell's values scatter about the glass's.", "atoms_in_the_cell": {"B": 26, "Cr": 18, "Fe": 56}, "structure": {"method": "A learned potential's quench, relaxed in r²SCAN by VASP.", "cubic_cell_side_angstrom": 10.09, "positions_angstrom": {"B": [[2.11, 4.59, 8.03], [9.31, 2.27, 1.9], [0.59, 0.22, 5.3], [4.1, 5.83, 1.22], [2.06, 1.32, 9.09], [4.84, 6.34, 8.14], [0.24, 8.44, 3.08], [9.8, 0.93, 6.65], [5.37, 1.82, 2.09], [0.58, 7.4, 9.55], [0.2, 9.41, 7.08], [5.49, 7.75, 3.36], [7.22, 3.05, 8.66], [2.14, 0.97, 2.26], [6.82, 3.45, 6.99], [3.33, 9.19, 7.5], [4.17, 4.72, 2.87], [0.99, 6.91, 6.08], [6.65, 7.66, 1.97], [9.19, 2.53, 3.61], [1.32, 5.12, 2.87], [3.6, 0.54, 8.58], [7.36, 5.17, 3.99], [9.31, 7.07, 3.49], [2.76, 6.66, 5.5], [7.87, 7.56, 6.24]], "Cr": [[3.51, 2.04, 0.57], [7.41, 4.68, 0.04], [4.54, 8.1, 1.49], [0.13, 0.56, 3.12], [1.97, 8.71, 5.94], [5.81, 6.37, 0.07], [1.13, 6.78, 4.11], [9.04, 2.95, 9.78], [5.03, 3.89, 1.07], [6.2, 8.94, 5.38], [9.71, 7.38, 7.53], [3.6, 2.63, 3.05], [10.05, 4.33, 1.22], [0.37, 2.41, 5.26], [7.33, 7.29, 4.17], [5.86, 5.83, 2.48], [0.81, 1.55, 0.76], [1.86, 0.8, 7.01]], "Fe": [[1.61, 9.02, 8.67], [1.02, 4.9, 6.25], [8.65, 6.71, 9.86], [0.54, 9.04, 0.96], [6.87, 8.7, 0.07], [7.46, 1.57, 2.86], [4.83, 6.11, 4.64], [3.87, 8.58, 4.39], [3.54, 5.2, 9.38], [6.34, 9.63, 2.58], [5.8, 3.58, 3.63], [0.45, 6.7, 1.68], [6.58, 5.53, 6.17], [8.54, 0.52, 0.91], [7.48, 0.83, 8.86], [7.79, 3.35, 5.09], [6.86, 7.22, 8.02], [4.06, 0.25, 2.47], [7.79, 3.83, 2.33], [8.43, 0.76, 4.9], [6.71, 2.21, 0.56], [5.36, 1.99, 8.38], [9.02, 6.03, 5.48], [8.15, 6.15, 2.02], [5.39, 1.17, 4.28], [6.61, 1.3, 6.39], [4.18, 8.12, 9.14], [5.22, 0.31, 0.23], [2.41, 0.67, 4.35], [5.03, 3.21, 5.95], [3.16, 6.59, 2.92], [2.79, 9.79, 0.48], [8.16, 9.51, 7.09], [2.69, 4.68, 4.37], [9.67, 4.65, 3.79], [8.53, 8.6, 2.16], [0.74, 2.93, 7.66], [9.51, 8.52, 5.09], [2.6, 4.47, 1.56], [8.48, 4.82, 7.72], [4.15, 0.63, 6.29], [3.28, 2.83, 7.94], [1.21, 2.89, 2.91], [9.11, 8.92, 9.23], [5.61, 9.56, 7.92], [8.58, 2.36, 7.22], [4.39, 7.63, 6.6], [5.63, 4.43, 8.36], [10.07, 0.84, 8.75], [2.16, 8.82, 2.73], [1.71, 3.44, 9.78], [2.29, 6.8, 7.82], [3.72, 5.08, 6.72], [2.45, 7.16, 0.43], [2.72, 2.71, 5.57], [0.48, 5.36, 9.02]]}}, "density": {"method": "The volume that VASP's r²SCAN gave after the learned potential's quench.", "known_error": "Against 31 measured amorphous metals it was 3% high on average, and its root-mean-square error in a change was 9%.", "g_per_cm3": 7.02}}